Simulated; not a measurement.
{"formula": "Cu2FeSe4", "space_group": "Imma", "property": "magnetic ground state among collinear orders", "method": {"name": "r²SCAN", "program": "dft", "known_error": "On metals of V to Ni other than oxides and halides in our tests, it told rightly whether a magnet has a net moment or is an antiferromagnet in 82 of 96, made strong magnets' net moments 14% too large on average, and gave moments to 13 of 22 that have no magnetic order. Its competing phases and elements may have used any of our builds. Put on one zero, their energies agreed within 0.13 meV per atom in nine of ten, but about one magnetic run in fifty ended in another state."}, "notes": ["The moments are spins alone, and a site's is that within a sphere whose radius is about 0.4 of its atom's shortest bond.", "Plain r²SCAN's moments in the antiferromagnetic metals that we tested were about right where the measured ones are large, but 1 to 2 μB too high where those are about 2 μB or less. Plain r²SCAN also gives moments, small or large, to many metals that have no magnetic order.", "Without a U, r²SCAN can turn an insulating sulfide or selenide with moments into a metal, as r²SCAN did GaV₄S₈ in our tests, though most such metals had no gap in HSE06 either."], "caution": "Some of these results are doubtful; see the notes after them.", "values": {"magnetic_order": "antiferromagnetic", "kind_of_order_is_decided_in_this_method": true, "net_moment_μB_per_formula_unit": 0.0, "site_moments_μB": {"Fe": [3.12, -3.12]}, "list_of_orders": [{"order": "the ground state's order (spins opposed in all of the Fe–Fe pairs at 3.48 Å and all at 6.62 Å)", "energy_meV_per_magnetic_atom": -47}, {"order": "spins opposed in all of the Fe–Fe pairs at 3.48 Å and none at 6.62 Å", "energy_meV_per_magnetic_atom": -30}, {"order": "parallel spins", "energy_meV_per_magnetic_atom": 0}, {"order": "spins opposed in none of the Fe–Fe pairs at 3.48 Å and all at 6.62 Å", "energy_meV_per_magnetic_atom": 18.2}]}, "structure": {"cell": {"a": 6.969, "b": 7.1, "c": 11.178}, "sites": [["Cu", "4a", 0, 0, 0], ["Cu", "4e", 0, 0.25, 0.608], ["Fe", "4c", 0.25, 0.25, 0.25], ["Se", "8h", 0, 0.0106, 0.2566], ["Se", "8i", 0.2288, 0.25, 0.0186]], "relaxed_in": "r²SCAN", "starting_structure": "a calculated one from the Alexandria database"}, "ground_state": {"method": "r²SCAN", "program": "dft", "energy_above_hull_meV_per_atom": 86}, "notes_on_the_results": {"notes": ["By their coarse meshes of k-points, the list's energies can be several meV off.", "Spins are opposed in all of the Fe–Fe pairs at 3.48 Å. The spins form alternating (101) layers, 3.0 Å apart.", "This is the lowest state found from 16 collinear starts. The list's distances and energies, per Fe, are from rougher runs with fewer k-points, on one structure close to the final one. With the two compared states relaxed and with the full k-points, this state lies 15.4 meV per Fe below parallel spins. The list leaves out further states, from +43 up."]}}